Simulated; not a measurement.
{"formula": "NbNi4Pd", "space_group": "F-43m", "property": "magnetic ordering temperature, exchange couplings and magnons", "method": {"name": "r²SCAN linear response, with a classical Monte Carlo", "program": "The DFT code and UppASD 6.0.2"}, "notes": ["The spins are turned slightly, with all the electrons free to relax, and the energy is mapped on E = −Σ J e·e over pairs of unit vectors, so a positive J favours parallel spins.", "The Curie–Weiss temperature is much rougher than an ordering temperature, and can have the wrong sign where couplings compete.", "A coupling's neighbours are the number of such pairs that an atom of its first site has, on average."], "caution": "Some of these results are doubtful; see the notes after them.", "values": {"curie_temperature_K": 59, "mean_field_temperature_K": 101, "curie_weiss_temperature_K": 101, "model_keeps_the_order": true, "magnon_bandwidth_meV": 334, "mean_spins_with_what_they_induce_μB": {"Ni": 0.23}, "chief_couplings": [{"pair": "Ni–Ni", "distance_Å": 2.34, "neighbours": 3, "J_meV": 5.38}, {"pair": "Ni–Ni", "distance_Å": 2.34, "neighbours": 3, "J_meV": 3.37}, {"pair": "Ni–Ni", "distance_Å": 4.06, "neighbours": 12, "J_meV": 0.33}, {"pair": "Ni–Ni", "distance_Å": 4.69, "neighbours": 6, "J_meV": -0.12}, {"pair": "Ni–Ni", "distance_Å": 4.69, "neighbours": 6, "J_meV": 0.05}, {"pair": "Ni–Ni", "distance_Å": 5.24, "neighbours": 6, "J_meV": -0.46}, {"pair": "Ni–Ni", "distance_Å": 5.24, "neighbours": 6, "J_meV": -0.19}, {"pair": "Ni–Ni", "distance_Å": 6.2, "neighbours": 12, "J_meV": 0.16}, {"pair": "Ni–Ni", "distance_Å": 6.2, "neighbours": 12, "J_meV": 0.03}, {"pair": "Ni–Ni", "distance_Å": 7.03, "neighbours": 6, "J_meV": -0.39}, {"pair": "Ni–Ni", "distance_Å": 7.03, "neighbours": 12, "J_meV": 0.01}]}, "structure": {"cell": {"a": 6.629}, "sites": [["Nb", "4a", 0, 0, 0], ["Ni", "16e", 0.6247, 0.6247, 0.6247], ["Pd", "4c", 0.25, 0.25, 0.25]], "relaxed_in": "r²SCAN", "starting_structure": "a calculated one from the Alexandria database"}, "ground_state": {"method": "r²SCAN", "program": "dft", "energy_above_hull_meV_per_atom": 0, "magnetic_order": "ferromagnetic", "kind_of_order_is_decided_in_this_method": false}, "notes_on_the_results": {"notes": ["In this calculation it is a metal. The moment on Nb (0.11 μB) counts as induced, and not as a spin. Induced moments are by Hirshfeld's partitioning.", "All of one atom's couplings add up to: Ni +26.2 meV. The model fades them out between 12 and 24 Å, and each sum is of the faded ones, though the chief couplings are given whole.", "In the model this order is stable against every small turn, so no spiral, canting or other order lies lower.", "Moments this small change their size as they turn, which the model leaves out, so the temperatures may be wrong by a factor of two or more. Couplings that oppose this order cancel 32% of those that favour it. The Monte Carlo's figure is sensitive to errors in that share.", "The magnons are from linear spin-wave theory without anisotropy, and the stiffness D of ħω = Dq² is 332 meV Å². That is an exchange stiffness A of 1.6 pJ/m. But the long waves depend too much on distant couplings for that to be given as a value. The higher magnons would be broadened by the electrons' spin flips. The model holds these small moments at a fixed size, so its magnons may be far off.", "The response is on a k-mesh of 1,331 points, with a smearing of 0.1 eV.", "A metal's distant couplings converge slowly. In our test on 142 metals of up to 16 atoms, by the force theorem, a k-mesh 1.5 times as fine, with the couplings faded out by 36 Å, changed the mean-field temperature by a median 1%. It changed those stiffnesses and magnon speeds that we would give as values by a median 3%, and one in ten by over 14%, and it reversed the order's stability against small turns in 9 of the metals.", "The remaining notes are on the crystal's structure and ground state.", "The magnetic order is undecided, since the lowest states are too close to rank with confidence. DFT often gives a metal weak moments that the real one lacks, so this one's may not be real."]}, "run_times": {"this_property": ["r²SCAN single point (6 atoms, 6×6×6 k-mesh, spin-polarised, light settings): 7 s on 4 vCPUs (AMD EPYC).", "r²SCAN single point with exchange couplings (6 atoms, 11×11×11 k-mesh, spin-polarised): 5.0 min on 8 vCPUs (Intel Xeon).", "UppASD, classical Heisenberg Monte Carlo temperature scan with the model's ground state and spin waves (4 spins and 6,368 couplings per cell, supercells of some thousands of spins): 8.5 min on 4 vCPUs (Intel Xeon).", "Together these used 75 vCPU-minutes."]}}